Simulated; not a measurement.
{"formula": "NaAuBr4·2H2O", "space_group": "Pnma", "property": "refractive index and optical absorption", "method": {"name": "r²SCAN+rVV10 by independent particles, moved to HSE06's gap, without excitons, local fields, phonons or spin–orbit coupling", "program": "dft", "known_error": "In our tests on 54 crystals with direct gaps over 1.2 eV, it missed the refractive index measured below the gap by 3% on average, while Abbe numbers were about a quarter too high, and absorption near the edge was often only half the measured."}, "notes": ["Local fields would lower the index and the absorption most for light polarised perpendicular to its layers. In our tests on four layered semiconductors, that index less the one within the layers was 0.2 to 0.6 too high, so a large birefringence may be half the real one, and a small one many times too small or of the wrong sign. If p, d or f levels of Au form a band edge, spin–orbit coupling mixes them, which can brighten a weak or forbidden transition, though not one that parity forbids, and can shrink the spread between polarisations.", "The onsets share the error of HSE06's gap. In our tests on 150 semiconductors to which it gave 1 to 4 eV, HSE06 missed the measured gap by 0.3 eV on average, and was up to about 1 eV too narrow in ionic ones.", "The remaining notes are on the crystal's structure and ground state.", "In our tests on compounds of Rh, Ir, Pd, Pt or Au with oxygen or a halogen, the gap in r²SCAN+rVV10 was typically 30 to 50% narrower than HSE06's, which may itself be too wide."], "caution": "Some of these results are doubtful; see the notes after them.", "values": {"refractive_index_at_long_wavelengths": 2.11, "electronic_permittivity": 4.47, "refractive_index_at_589_nm": 2.49, "refractive_index_at_589_nm_by_polarisation": {"along a": 2.85, "along b": 1.75, "along c": 2.73}, "birefringence_at_long_wavelengths": 0.672, "birefringence_at_589_nm": 1.102, "abbe_number": null, "onset_of_direct_absorption_at_1_per_μm_eV": 2.21, "onset_above_band_gap_eV": 0.31, "onset_of_direct_absorption_at_10_per_μm_eV": 2.47, "direct_absorption_at_589_nm_per_μm": 0.15, "efficiency_of_an_ideal_solar_cell_0.5_μm_thick_by_direct_absorption_percent": 16.3}, "structure": {"cell": {"a": 13.219, "b": 7.041, "c": 9.282}, "sites": [["Na", "4c", 0.0111, 0.25, 0.0655], ["Au", "4c", 0.0643, 0.25, 0.5175], ["O", "8d", 0.1149, 0.0008, 0.9687], ["H", "8d", 0.1442, 0.4642, 0.8767], ["H", "8d", 0.172, -0.0419, 0.0258], ["Br", "4c", 0.1741, 0.25, 0.3044], ["Br", "4c", 0.2145, 0.25, 0.6739], ["Br", "4c", 0.412, 0.25, 0.1332], ["Br", "4c", 0.4563, 0.25, 0.7689]], "relaxed_in": "r²SCAN+rVV10", "starting_structure": "a measured one from the Crystallography Open Database"}, "ground_state": {"method": "r²SCAN+rVV10", "program": "dft", "energy_above_hull_meV_per_atom": 0, "magnetic_order": "none"}, "notes_on_the_results": {"notes": ["Every transition is moved up by 0.78 eV, which makes the least direct gap 1.90 eV, as in HSE06. That is also its band gap.", "The transition across r²SCAN+rVV10's least direct gap, at Γ, is forbidden or nearly so: its Kane energy 2|p|²/m is under 0.01 eV. The first transition at that point whose mean Kane energy is 1 eV or more lies 2.03 eV higher.", "Direct absorption that is under 1 per μm, but can still matter in a thick piece, begins at the least direct gap of 1.90 eV.", "Some polarisation reaches 1 per μm at 2.19 eV, and at 2.33 eV all of them do, a spread of 0.14 eV. By axis, it is first reached at 2.29 eV along a, 2.33 eV along b and 2.19 eV along c.", "Up to 9 eV, the mean ε₂, smoothed by 0.1 eV, has peaks of 4.9 at 3.1 eV and 3.2 at 4.6 eV.", "Light of 589 nm lies above the direct gap, so the index there is the real part of a complex one, which we haven't tested and which can change fast with the wavelength. The mean index rises by 0.3544 from 656 to 486 nm, for an Abbe number of 4.2, which doesn't count, since the crystal absorbs at or near those wavelengths.", "Sunlight (AM1.5G) offers 17.0 mA/cm² above the band gap of 1.90 eV, of which a film 500 nm thick on a mirror, with no reflection at its front, absorbs 11.1. With only the radiative loss of a perfect absorber with that gap, a film's efficiency would be 16.3%.", "The remaining notes are on the crystal's structure and ground state.", "Its volume ends 5% smaller than in the measured structure from which it began. The calculation leaves out thermal and zero-point expansion."]}, "run_times": {"this_property": ["HSE06 single point with band energies (48 atoms, 12 k-points, bands at 8 k-points): 38 s on 32 vCPUs (AMD EPYC).", "r²SCAN+rVV10 single point with independent-particle optics (48 atoms, 24 k-points, 314 bands, k·p interpolation between the k-points): 70 s on 16 vCPUs (AMD EPYC).", "r²SCAN+rVV10 single point with independent-particle optics (48 atoms, 24 k-points, 1 k-point for the optics, 65 empty bands): 32 s on 16 vCPUs (AMD EPYC).", "Together these used 47 vCPU-minutes."]}}